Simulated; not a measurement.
{"formula": "C9H10Cl2CuN2", "space_group": "P-1", "property": "refractive index and optical absorption", "method": {"name": "r²SCAN+rVV10 by independent particles, moved to HSE06's gap, without excitons, local fields, phonons or spin–orbit coupling", "program": "dft", "known_error": "We have no test on magnets, and in our tests on 54 other crystals with direct gaps over 1.2 eV, it missed the refractive index measured below the gap by 3% on average."}, "notes": ["The onsets share the error of HSE06's gap. In our tests on 44 magnetic insulators of 3d metals, HSE06 missed the measured gap, mostly an edge of absorption, by 0.7 eV on average, and was usually too wide.", "Coordinates of k are in the reciprocal axes of the conventional cell.", "The remaining notes are on the crystal's structure and ground state.", "r²SCAN binds monovalent Cu in halides too weakly against divalent Cu and the metal, by 0.3 to 0.5 eV for each Cu atom in our tests against measurement. So it makes the real CuCl, CuBr and CuI unstable, and halides with less Cu too stable.", "Without a U, the gap in r²SCAN+rVV10 of a compound with moments on an open d shell can be several times too narrow.", "r²SCAN+rVV10 can choose the wrong magnetic order, or give one to a crystal that really has none."], "caution": "Some of these results are doubtful; see the notes after them.", "structure": {"cell": {"a": 8.037, "b": 8.083, "c": 8.806, "alpha": 103.85, "beta": 101.65, "gamma": 101.06}, "sites": [["N", "2i", 0.0594, 0.2812, 0.0497], ["N", "2i", 0.2593, 0.7295, 0.1022], ["H", "2i", 0.0808, 0.7311, 0.4173], ["H", "2i", 0.1489, 0.3211, 0.8522], ["H", "2i", 0.1607, 0.3416, 0.3769], ["H", "2i", 0.1516, 0.0506, 0.2011], ["H", "2i", 0.3358, 0.359, 0.0956], ["H", "2i", 0.3939, 0.7844, 0.5596], ["H", "2i", 0.3948, 0.4206, 0.3912], ["H", "2i", 0.3878, 0.1207, 0.2113], ["H", "2i", 0.3793, 0.1974, 0.6004], ["H", "2i", 0.4803, 0.2388, 0.8969], ["Cu", "2i", 0.1646, 0.7423, 0.8817], ["C", "2i", 0.0391, 0.296, 0.9053], ["C", "2i", 0.137, 0.7214, 0.1876], ["C", "2i", 0.1813, 0.7379, 0.3519], ["C", "2i", 0.2316, 0.2991, 0.142], ["C", "2i", 0.2691, 0.3318, 0.3225], ["C", "2i", 0.2653, 0.1556, 0.218], ["C", "2i", 0.3575, 0.7693, 0.4309], ["C", "2i", 0.4275, 0.756, 0.1772], ["C", "2i", 0.4822, 0.7787, 0.3429], ["Cl", "2i", 0.1595, 0.9384, 0.745], ["Cl", "2i", 0.3123, 0.5743, 0.7546]], "relaxed_in": "r²SCAN+rVV10", "starting_structure": "a measured one from the Crystallography Open Database"}, "values": {"refractive_index_at_long_wavelengths": 1.78, "electronic_permittivity": 3.18, "refractive_index_at_589_nm": 1.84, "refractive_index_at_589_nm_by_polarisation": {"nearly perpendicular to the ac plane": 1.63, "at 30° from a": 1.85, "at 41° from c": 2.02}, "birefringence_at_long_wavelengths": 0.338, "birefringence_at_589_nm": 0.39, "abbe_number": 16, "onset_of_direct_absorption_at_1_per_μm_eV": 3.12, "onset_above_band_gap_eV": 0.04, "onset_of_direct_absorption_at_10_per_μm_eV": 3.64, "direct_absorption_at_589_nm_per_μm": 0, "efficiency_of_an_ideal_solar_cell_0.5_μm_thick_by_direct_absorption_percent": 3.0}, "ground_state": {"method": "r²SCAN+rVV10", "program": "dft", "energy_above_hull_meV_per_atom": 282, "magnetic_order": "antiferromagnetic"}, "notes_on_the_results": {"notes": ["Every transition is moved up by 1.73 eV, which makes the least direct gap 3.12 eV, as in HSE06. The band gap in HSE06 is 3.08 eV, and without phonons nothing is absorbed between the two.", "The transition across r²SCAN+rVV10's least direct gap, at the zone-boundary point k = (0, 0, 0.5), is forbidden or nearly so: its Kane energy 2|p|²/m is under 0.01 eV. No transition at that point up to 3.0 eV higher has a mean Kane energy of 1 eV.", "Some polarisation reaches 1 per μm at 3.12 eV, and at 3.55 eV all of them do, a spread of 0.43 eV. The first polarisation lies nearly perpendicular to the ac plane and the last at 35° from b, 9° apart. In between, the strongest absorption falls back to 1.5 per μm, at 3.42 eV.", "Up to 10 eV, the mean ε₂, smoothed by 0.1 eV, has peaks of 0.59 at 3.7 eV, 3.9 at 4.8 eV, 2.2 at 6.2 eV and 1.4 at 7.7 eV.", "Sunlight (AM1.5G) offers 1.4 mA/cm² above the band gap of 3.08 eV, of which a film 500 nm thick on a mirror, with no reflection at its front, absorbs 1.2. With only the radiative loss of a perfect absorber with that gap, a film's efficiency would be 3.0%. That is as uncertain as the absorption near the edge.", "The shift exceeds the gap that it corrects, so the strength of the absorption near the edge is uncertain. Where that absorption is strong, the index is uncertain too, even at long wavelengths. In a magnet one shift for all transitions is crude, and those within an ion's own shell, which colour many such crystals, are missing. Local fields, which are strong in a molecule or a molecular ion, would lower the index most along its bonds, and can halve the birefringence.", "The remaining notes are on the crystal's structure and ground state.", "Its volume ends 10% smaller and its cell's b ends 7% shorter than in the measured structure from which it began. The calculation leaves out thermal and zero-point expansion."]}, "run_times": {"this_property": ["HSE06 single point with band energies (48 atoms, 18 k-points, bands at 8 k-points, spin-polarised): 62 s on 32 vCPUs (AMD EPYC).", "r²SCAN+rVV10 single point with independent-particle optics (48 atoms, 96 k-points, 48-point k-mesh for the optics, 212 bands, k·p interpolation between the k-points, spin-polarised): 3.3 min on 16 vCPUs (AMD EPYC).", "r²SCAN+rVV10 single point with independent-particle optics (48 atoms, 96 k-points, 1 k-point for the optics, 59 empty bands, spin-polarised): 3.5 min on 16 vCPUs (AMD EPYC).", "Together these used 2.4 vCPU-hours."]}}